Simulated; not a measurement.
{"formula": "C7H8N2OS", "space_group": "P2_1/c", "property": "relaxed structure and formation energy", "method": {"name": "r²SCAN+rVV10", "program": "dft", "known_error": "On molecular and organic crystals with hydrogen in our tests, none with a Hubbard U, it put 14 formation energies 0.1 eV per atom below their measured enthalpies, and made volumes 5% too small, on average. Its competing phases and elements may have used any of our builds. Put on one zero, their energies agreed within 0.13 meV per atom in nine of ten, but about one magnetic run in fifty ended in another state."}, "notes": ["The hull is built from a list of measured and predicted phases of these elements, in the same method. Most of those were relaxed by a learned potential and then loosely by DFT, which in a few left the potential's cell as it was.", "The formation energy leaves out zero-point energy, which matters with so much hydrogen, and in our tests those of compounds rich in N–H bonds lay 0.06 to 0.19 eV per atom below their measured enthalpies.", "The cohesive energy is relative to free atoms, and not to free molecules.", "An organic compound can lie far above the hull and still keep, since its bonds change only over high barriers.", "The groups are judged by their atoms' distances, and leave out bonds to metals.", "A label such as C1 counts that element's sites, in the structure's order.", "The formation energy is relative to graphite, H₂ molecules, O₂ molecules, N₂ molecules and orthorhombic S₈.", "Our list of phases has no other structure of this formula, so none was compared.", "In a crystal of molecules, the gap in r²SCAN+rVV10 was typically 35 to 45% narrower than by G₀W₀ in our tests."], "structure": {"cell": {"a": 5.592, "b": 8.71, "c": 15.332, "beta": 97.2}, "sites": [["C", "4e", 0.0215, 0.0073, 0.3466], ["C", "4e", 0.042, 0.5278, 0.2516], ["C", "4e", 0.1343, 0.1079, 0.2011], ["C", "4e", 0.1648, 0.6214, 0.1867], ["C", "4e", 0.2743, 0.1425, 0.0605], ["C", "4e", 0.4318, 0.1913, 0.9385], ["C", "4e", 0.4115, 0.7259, 0.0051], ["H", "4e", -0.0148, 0.007, 0.0824], ["H", "4e", 0.0373, 0.0991, 0.6265], ["H", "4e", 0.1169, 0.7419, 0.1815], ["H", "4e", 0.1489, 0.0613, 0.7868], ["H", "4e", 0.1963, 0.0507, 0.3742], ["H", "4e", 0.2597, 0.6583, 0.0197], ["H", "4e", 0.3528, 0.5951, 0.1844], ["H", "4e", 0.436, 0.1833, 0.8684], ["O", "4e", 0.2863, 0.1976, 0.2369], ["N", "4e", 0.1202, 0.0781, 0.113], ["N", "4e", 0.2528, 0.1171, 0.9754], ["S", "4e", 0.4865, 0.7395, 0.8998]], "relaxed_in": "r²SCAN+rVV10", "before_relaxation": {"source": "a measured one from the Crystallography Open Database", "space_group": "P2_1/c", "cell": {"a": 5.707, "b": 9.17, "c": 15.453, "beta": 96.78}, "sites": [["C", "4e", 0.0214, 0.0011, 0.3436], ["C", "4e", 0.036, 0.5225, 0.2529], ["C", "4e", 0.1358, 0.1014, 0.2009], ["C", "4e", 0.1587, 0.6082, 0.1887], ["C", "4e", 0.2711, 0.1393, 0.0601], ["C", "4e", 0.4185, 0.1907, 0.9389], ["C", "4e", 0.4287, 0.7334, 0.0064], ["H", "4e", 0.0169, 0.0157, 0.0905], ["H", "4e", 0.0313, 0.0885, 0.6314], ["H", "4e", 0.1192, 0.7106, 0.1813], ["H", "4e", 0.1274, 0.0546, 0.7853], ["H", "4e", 0.1716, 0.0377, 0.3709], ["H", "4e", 0.3036, 0.6792, 0.0229], ["H", "4e", 0.3222, 0.5845, 0.1836], ["H", "4e", 0.4286, 0.1877, 0.8793], ["O", "4e", 0.2811, 0.1862, 0.2367], ["N", "4e", 0.1229, 0.0752, 0.1135], ["N", "4e", 0.2451, 0.117, 0.9761], ["S", "4e", 0.4953, 0.7499, 0.9014]]}}, "values": {"formation_energy_eV_per_atom": -0.117, "energy_above_hull_meV_per_atom": 228, "cohesive_energy_eV_per_atom": 4.76, "band_gap_eV": 3.65, "gap_is_direct": false, "least_direct_gap_eV": 3.68, "density_g_per_cm3": 1.51, "volume_Å3_per_atom": 9.75, "magnetic_order": "none", "covalent_groups_of_non_metals_per_formula_unit": {"C7H8N2OS": 1}, "dimensions_of_bonding": 0, "is_polar": false, "nearest_neighbours_Å": {"H–N": 1.04, "C–H": 1.08, "C–O": 1.23, "C–N": 1.31, "C–S": 1.72}, "neighbours": {"C1 and C4": "2 H at 1.08 Å (116 to 117° apart) and 2 C at 1.48 to 1.52 Å (C–C–C 61°)", "C2": "1 H at 1.08 Å and 3 C (1 at 1.47, 1 at 1.51 and 1 at 1.52 Å)", "C3": "1 O at 1.23 Å, 1 N at 1.37 Å and 1 C at 1.47 Å", "C5": "2 N at 1.31 and 1.37 Å (122° apart) and 1 S at 1.74 Å", "C6": "1 H at 1.08 Å, 1 C at 1.36 Å and 1 N at 1.37 Å (C–C–N 116°)", "C7": "1 H at 1.08 Å, 1 C at 1.36 Å and 1 S at 1.72 Å (C–C–S 110°)", "H1": "1 N at 1.04 Å, facing 1 N at 1.85 Å (N–H···N 178°)", "H2, H3, H4, H5, H6, H7 and H8": "1 C at 1.08 Å", "O": "1 C at 1.23 Å", "N1": "1 H at 1.04 Å and 2 C at 1.37 Å (C–N–C 123°)", "N2": "2 C at 1.31 and 1.37 Å (110° apart)", "S": "2 C at 1.72 and 1.74 Å (89° apart)"}, "lowest_mixture_of_other_formulas": [{"formula": "(NH4)2S", "space_group": "Fm-3m", "share_of_atoms": 0.434, "formation_energy_eV_per_atom": -0.377, "structure_is_from": "OQMD"}, {"formula": "C", "share_of_atoms": 0.368}, {"formula": "(NH4)2SO4", "space_group": "Pna2_1", "share_of_atoms": 0.197, "formation_energy_eV_per_atom": -0.92, "structure_is_from": "the Materials Project"}], "energy_above_that_mixture_meV_per_atom": 228}, "measured": ["Measured at 294 K: a = 5.707 Å, b = 9.170 Å, c = 15.453 Å and β = 96.78° (Acta Crystallographica E, 2007; COD 2211935). The relaxed volume is 7.7% smaller. In the measured cell, the relaxed fractional coordinates put every atom but H within 0.14 Å of its measured place, and every H within 0.32 Å. A measured place of H is often rough, above all where it was found with X-rays, which hardly see H and put it too near the atom that it is bonded to."], "notes_on_the_results": {"notes": ["DFT reaches this structure both by itself and after a learned potential has taken the relaxation's first steps. No distortion of lower symmetry was looked for, except any that an order of spins or orbitals brings, so the crystal may be unstable against one.", "Its volume ends 8% smaller than in the measured structure from which it began. The calculation leaves out thermal and zero-point expansion.", "The strongest bonds, judged by their lengths, form separate C₇H₈ON₂S groups, and the shortest contact between those is H–N at 1.85 Å. Between atoms other than H it is N–N at 2.89 Å.", "No moments survive from a start with parallel spins.", "The band gap is indirect, from the zone-boundary point k = (0.5, 0.5, 0) to the zone-boundary point k = (0.5, 0, 0). The least direct gap lies at the zone-boundary point k = (0.5, 0, 0). Here k is in the reciprocal axes of the conventional cell."]}, "run_times": {"relaxation_and_ground_state": ["The learned potential PET-MAD, first guess at the structure, which DFT may not use (76 atoms): 39 s on 4 vCPUs (AMD EPYC).", "r²SCAN+rVV10 single point, 2 runs (76 atoms, 16 k-points, spin-polarised): 14 to 19 s each on 16 vCPUs.", "r²SCAN+rVV10 relaxation, 4 runs (76 atoms): from 27 s (16 k-points, 14 steps) to 46 s (12 k-points, 11 steps) on 16 vCPUs, summing to 2.3 min.", "r²SCAN+rVV10 single point with band energies, 2 runs (76 atoms, 16 k-points): 19 s (bands at 64 k-points) and 47 s (bands at 41 k-points) on 16 vCPUs.", "Together these used 66 vCPU-minutes."]}}